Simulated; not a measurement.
{"formula": "Ca2InRuO6", "space_group": "P2_1/c", "property": "Mössbauer parameters", "of": {"nucleus": "99Ru"}, "method": {"name": "r²SCAN", "program": "dft", "known_error": "In our tests its isomer shifts missed 11 measured ones by 0.06 mm/s on average, of a range of 1.9."}, "notes": ["The parameters are for atoms at rest. Velocities are for the γ ray of 89.4 keV. The coupling is eQVzz, for the excited level's tabulated quadrupole moment Q of +231 mb (Stone, IAEA, INDC(NDS)-0833, 2021).", "The hyperfine field rests on the calculated magnetic order, leaves out its orbital and dipolar parts, which can be as large, and isn't given as a value. In our tests on two oxides, with parallel spins, it was 0.9 and 2.9 times the measured one.", "The isomer shift is against Ru metal, from the density at the nucleus by a straight line that is fitted to the measured shifts of 11 sites. Four of those are complex ions, which we calculated in salts of our own choice. We haven't compared this nucleus's calculated couplings with measured ones.", "Spin–orbit coupling is left out, which can move the gradients at and beside In. In our tests it moved some heavy elements' by next to nothing, and Bi's in Bi₂Se₃ by over half.", "The gradients are those of the magnetic state, whose order, uneven filling of the orbitals or slight distortion can give a site a gradient or an asymmetry that the structure's symmetry forbids.", "The gradient at Ru depends on how its open d shell is filled, which spin–orbit coupling, left out here, can change. In our tests on four salts of Fe with nearly degenerate d orbitals, the splittings were mostly 1.6 to 3 times too large.", "A range runs over a site's atoms, which the magnetic state makes differ.", "The remaining notes are on the crystal's structure and ground state.", "r²SCAN can choose the wrong magnetic order, or give one to a crystal that really has none."], "caution": "The crystal's structure or ground state is in some doubt; see the notes after the results.", "structure": {"cell": {"a": 5.462, "b": 5.677, "c": 9.534, "beta": 124.8}, "sites": [["Ca", "4e", 0.2644, 0.0587, 0.7486], ["In", "2a", 0, 0, 0], ["Ru", "2d", 0.5, 0, 0.5], ["O", "4e", 0.1575, 0.039, 0.2628], ["O", "4e", 0.2611, 0.6884, 0.0516], ["O", "4e", 0.3756, 0.2138, 0.0585]], "relaxed_in": "r²SCAN", "starting_structure": "a calculated one from the Alexandria database"}, "values": {"sites": {"Ru": {"isomer_shift_mm_per_s": 0.05, "quadrupole_coupling_mm_per_s": -0.08, "Vzz_1e21_V_per_m2": {"from": -0.99, "to": -0.96}, "asymmetry": {"from": 0.47, "to": 0.76}, "Vzz_axis": "at 41° to its shortest bond (to O)", "contact_hyperfine_field_T": null}}}, "ground_state": {"method": "r²SCAN", "program": "dft", "energy_above_hull_meV_per_atom": 0, "magnetic_order": "antiferromagnetic"}, "notes_on_the_results": {"notes": ["At Ru the calculation gives a contact hyperfine field of size 50.0 T.", "By Löwdin's projections, Ru's d orbitals hold 5.93 electrons, and dxy + dx²−y² − (dxz + dyz)/2 − dz² is −0.01, with z along the axis of Vzz. These counts move charge from anions to cations, so they compare only between sites with like neighbours, and to about 0.03 electron. A positive imbalance makes Vzz more positive, but uneven p orbitals, which aren't counted, often outweigh it.", "The remaining notes are on the crystal's structure and ground state.", "Without a U, the gap in r²SCAN of a compound with moments on an open d shell can be several times too narrow.", "The ground state leaves out spin–orbit coupling, which is strong on Ru, and can change or remove the moments, and with them the order and any gap."]}, "run_times": {"this_property": ["r²SCAN single point with electric field gradients (40 atoms, 96 k-points, spin-polarised): 61 s on 16 vCPUs (AMD EPYC).", "r²SCAN single point (40 atoms, 96 k-points, spin-polarised): 77 s on 16 vCPUs (AMD EPYC).", "Together these used 37 vCPU-minutes."]}}